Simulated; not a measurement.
{"formula": "Rb3Mn2I2Cl5", "space_group": "I4/mmm", "property": "Bader charges", "method": {"name": "r²SCAN+U+rVV10 (U = 1.7 eV on Mn), with Bader's analysis of the density", "program": "our DFT code", "known_error": "In our tests on over 100 crystals, our DFT code's and VASP's mean charges of an element differed by 0.01 e in the median, and by about 0.3 e at most, in perchlorates, where our DFT code's match a calculation with all the electrons."}, "notes": ["A Bader charge is not an oxidation state: in a salt it's usually smaller, and in an alloy it also counts how the atoms share the space.", "Our own script averages the atoms' charges, and gives any maximum of the density on a bond between two like atoms of a non-metal or metalloid to those atoms.", "The values leave out spin–orbit coupling.", "The remaining notes are on the crystal's structure and ground state.", "In our tests on five chlorides and bromides, the gap in r²SCAN with a U was up to 1.5 eV too narrow.", "With spin–orbit coupling a gap in r²SCAN+U+rVV10 is usually too narrow, so it needn't be nearer the real one than the gap without.", "r²SCAN+U+rVV10 can choose the wrong magnetic order, or give one to a crystal that really has none."], "structure": {"cell": {"a": 5.098, "c": 27.661}, "sites": [["Rb", "2a", 0, 0, 0], ["Rb", "4e", 0, 0, 0.1706], ["Mn", "4e", 0, 0, 0.4083], ["I", "4e", 0, 0, 0.3043], ["Cl", "2b", 0, 0, 0.5], ["Cl", "8g", 0, 0.5, 0.0881]], "relaxed_in": "r²SCAN+U+rVV10 (U = 1.7 eV on Mn)", "starting_structure": "a calculated one from the Alexandria database"}, "values": {"mean_charges_e": {"Rb": 0.85, "Mn": 1.42, "I": -0.73, "Cl": -0.79}, "mean_basin_volumes_Å3": {"Rb": 27.3, "Mn": 11.6, "I": 53.9, "Cl": 29.3}}, "ground_state": {"method": "r²SCAN+U+rVV10", "program": "our DFT code", "energy_above_hull_meV_per_atom": 0, "magnetic_order": "antiferromagnetic"}, "run_times": {"this_property": ["Our DFT code, r²SCAN+U+rVV10 single point with Bader charges (24 atoms, 75 k-points, spin-polarised): 47 s on 16 vCPUs (Intel Xeon)."]}}